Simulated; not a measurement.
{"formula": "Cs2NaTlAs2", "space_group": "Ibam", "property": "refractive index and optical absorption", "method": {"name": "r²SCAN+rVV10 by independent particles, moved to HSE06's gap, without excitons, local fields, phonons or spin–orbit coupling", "program": "dft", "known_error": "In our tests on 54 crystals with direct gaps over 1.2 eV, it missed the refractive index measured below the gap by 3% on average, while Abbe numbers were about a quarter too high, and absorption near the edge was often only half the measured."}, "notes": ["If p, d or f levels of Tl form a band edge, spin–orbit coupling mixes them, which can shrink the spread between polarisations.", "The onsets share the error of HSE06's gap. In our tests on 150 semiconductors to which it gave 1 to 4 eV, HSE06 missed the measured gap by 0.3 eV on average, and was up to about 1 eV too narrow in ionic ones.", "The remaining notes are on the crystal's structure and ground state.", "Without spin–orbit coupling, a narrow gap in r²SCAN+rVV10 of a compound of Sb, Te, Hg or Tl can be too wide as well as too narrow."], "caution": "Some of these results are doubtful; see the notes after them.", "values": {"refractive_index_at_long_wavelengths": 2.91, "electronic_permittivity": 8.46, "refractive_index_at_589_nm": 3.65, "refractive_index_at_589_nm_by_polarisation": {"along a": 3.5, "along b": 3.54, "along c": 3.9}, "birefringence_at_long_wavelengths": 0.265, "birefringence_at_589_nm": 0.402, "abbe_number": null, "onset_of_direct_absorption_at_1_per_μm_eV": 1.34, "onset_above_band_gap_eV": 0.23, "onset_of_direct_absorption_at_10_per_μm_eV": 1.84, "direct_absorption_at_589_nm_per_μm": 18, "efficiency_of_an_ideal_solar_cell_0.5_μm_thick_by_direct_absorption_percent": 26.4}, "structure": {"cell": {"a": 6.972, "b": 16.516, "c": 6.986}, "sites": [["Cs", "8j", 0.2372, 0.1743, 0], ["Na", "4a", 0, 0, 0.25], ["Tl", "4b", 0.5, 0, 0.25], ["As", "8j", 0.2233, 0.4066, 0]], "relaxed_in": "r²SCAN+rVV10", "starting_structure": "a calculated one from the Open Quantum Materials Database"}, "ground_state": {"method": "r²SCAN+rVV10", "program": "dft", "energy_above_hull_meV_per_atom": 0, "magnetic_order": "none"}, "notes_on_the_results": {"notes": ["Every transition is moved up by 0.26 eV, which makes the least direct gap 1.23 eV, as in HSE06. The band gap in HSE06 is 1.11 eV, and without phonons nothing is absorbed between the two.", "The transition across r²SCAN+rVV10's least direct gap, at Γ, is allowed: its Kane energy 2|p|²/m is 1.80 eV, as a mean over polarisations (5.4 along a, 0.00 along b and 0.00 along c). That is summed over the 2 transitions within about 0.03 eV of the lowest.", "Some polarisation reaches 1 per μm at 1.25 eV, and at 1.55 eV all of them do, a spread of 0.31 eV. By axis, it is first reached at 1.25 eV along a, 1.55 eV along b and 1.40 eV along c.", "Up to 8 eV, the mean ε₂, smoothed by 0.1 eV, has peaks of 9.3 at 2.4 eV and 10 at 3.9 eV.", "Light of 589 nm lies above the direct gap, so the index there is the real part of a complex one, which we haven't tested and which can change fast with the wavelength. The mean index doesn't rise from 656 nm to 486, where it is 3.61 and 3.04, so it has no Abbe number.", "Sunlight (AM1.5G) offers 44.0 mA/cm² above the band gap of 1.11 eV, of which a film 500 nm thick on a mirror, with no reflection at its front, absorbs 35.2 by direct transitions. With only the radiative loss of a perfect absorber with that gap, a film's efficiency would be 26.4%.", "Spin–orbit coupling, which is left out, narrows the least direct gap by 0.08 eV, and may move the onsets by as much."]}, "run_times": {"this_property": ["HSE06 single point with band energies (12 atoms, 48 k-points, bands at 4 k-points): 56 s on 16 vCPUs (Intel Xeon).", "r²SCAN+rVV10 single point with independent-particle optics (12 atoms, 75 k-points, 140 bands, k·p interpolation between the k-points): 1.7 min on 4 vCPUs (Intel Xeon).", "r²SCAN+rVV10 single point with independent-particle optics (12 atoms, 75 k-points, 1 k-point for the optics, 21 empty bands): 58 s on 4 vCPUs (Intel Xeon).", "Together these used 26 vCPU-minutes."]}}